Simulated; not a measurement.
{"formula": "NaAu(SO4)2", "space_group": "P2_1/c", "property": "phonon spectrum", "method": {"name": "harmonic phonons by finite displacements in r²SCAN", "program": "The DFT code for the forces and phonopy 4.13 for the interpolation, with our own scripts for the force constants and sums", "known_error": "In our tests of r²SCAN on insulators without moments, the highest optical frequency at Γ, without any longitudinal shift, was typically 1.3% from the measured one (91 crystals) and the entropy at 298 K 1.2% (62), with nine in ten within about 6 and 4%, but one soft polar mode was 30% too low."}, "notes": ["The force constants are from frozen waves at 8 distinct wavevectors, on a superlattice that is at least 9 Å across.", "The LO–TO splitting is from Born charges and ε∞ found by perturbation theory with r²SCAN.", "On a superlattice under 10 Å across the displacements may be off by 5% or more, since it has few of the long waves on which they rest.", "The sums over the modes are given whether or not the crystal survives to each temperature, and leave out anharmonicity and thermal expansion.", "An instability between the calculated wavevectors could be missed, as could a weak one to a uniform strain.", "The Debye temperature is that of a Debye spectrum with the same mean frequency, and can lie far from the usual one, which rests on the sound waves.", "The dispersion's lines are in the reciprocal axes of the conventional cell, and run from Γ up to the wave that doubles the primitive cell. A point with * is interpolated, which is least sure for the lowest branches, and can make a real mode imaginary. At ζ = 0 the longitudinal modes have their shift for that direction. On a superlattice under 10 Å across, a low mode with * can be off by half or more, as one was in our test of HfVGe.", "Wavevectors q are in the reciprocal axes of the conventional cell.", "The values leave out spin–orbit coupling.", "The remaining notes are on the crystal's structure and ground state.", "In our tests on compounds of Rh, Ir, Pd, Pt or Au with oxygen or a halogen, the gap in r²SCAN was typically 30 to 50% narrower than HSE06's, which may itself be too wide."], "values": {"has_imaginary_modes": false, "highest_frequency_cm-1": 1364, "optical_frequencies_at_gamma_cm-1": [39, 42, 45, 63, 64, 82, 86, 100, 108, 111, 128, 132, 133, 140, 150, 161, 172, 173, 180, 182, 187, 193, 197, 234, 237, 237, 239, 278, 286, 326, 329, 378, 379, 394, 397, 403, 405, 510, 512, 522, 523, 560, 563, 570, 571, 627, 634, 645, 652, 659, 664, 682, 687, 835, 840, 896, 899, 901, 907, 908, 914, 1149, 1171, 1180, 1196, 1312, 1316, 1328, 1364], "frequencies_at_zone_boundary_cm-1": {"q = (0, 0, 1/2)": [30, 30, 31, 31, 55, 55, 63, 63, 78, 78, 92, 92, 121, 121, 133, 133, 142, 142, 166, 166, 181, 181, 187, 187, 206, 206, 225, 225, 248, 248, 282, 282, 331, 331, 376, 376, 395, 395, 404, 404, 511, 511, 527, 527, 562, 562, 570, 570, 631, 631, 650, 650, 663, 663, 686, 686, 839, 839, 899, 899, 908, 908, 914, 914, 1173, 1173, 1192, 1192, 1314, 1314, 1353, 1353], "q = (0, 1/2, 1/2)": [30, 30, 37, 37, 41, 41, 58, 58, 69, 69, 117, 117, 121, 121, 135, 135, 150, 150, 165, 165, 180, 180, 184, 184, 207, 207, 222, 222, 249, 249, 282, 282, 332, 332, 376, 376, 396, 396, 404, 404, 511, 511, 523, 523, 561, 561, 572, 572, 632, 632, 650, 650, 662, 662, 685, 685, 838, 838, 899, 899, 908, 908, 913, 913, 1167, 1167, 1193, 1193, 1324, 1324, 1343, 1343], "q = (0, 1/2, 0)": [33, 33, 36, 36, 41, 41, 60, 60, 78, 78, 111, 111, 119, 119, 140, 140, 151, 151, 166, 166, 176, 176, 186, 186, 195, 195, 233, 233, 242, 242, 283, 283, 328, 328, 380, 380, 395, 395, 404, 404, 510, 510, 525, 525, 561, 561, 572, 572, 630, 630, 648, 648, 663, 663, 686, 686, 838, 838, 899, 899, 905, 905, 916, 916, 1164, 1164, 1195, 1195, 1321, 1321, 1349, 1349], "q = (1/2, 0, 1/2)": [40, 40, 52, 52, 65, 65, 80, 80, 100, 100, 117, 117, 123, 123, 129, 129, 137, 137, 162, 162, 174, 174, 196, 196, 224, 224, 234, 234, 242, 242, 263, 263, 326, 326, 354, 354, 393, 393, 416, 416, 512, 512, 525, 525, 558, 558, 570, 570, 636, 636, 649, 649, 676, 676, 681, 681, 844, 844, 907, 907, 915, 915, 964, 964, 1166, 1166, 1173, 1173, 1323, 1323, 1331, 1331], "q = (1/2, 0, 0)": [45, 47, 53, 54, 77, 79, 79, 84, 92, 100, 108, 113, 124, 126, 126, 132, 137, 138, 157, 163, 172, 175, 179, 186, 221, 226, 240, 242, 243, 246, 262, 264, 321, 323, 356, 359, 392, 394, 414, 418, 511, 514, 523, 527, 557, 558, 568, 572, 631, 640, 647, 650, 676, 676, 680, 684, 840, 847, 908, 910, 914, 914, 958, 967, 1165, 1167, 1168, 1177, 1322, 1326, 1329, 1330], "q = (1/2, 1/2, 0)": [48, 48, 66, 66, 72, 72, 77, 77, 100, 100, 109, 109, 122, 122, 127, 127, 139, 139, 161, 161, 169, 169, 185, 185, 224, 224, 242, 242, 245, 245, 263, 263, 322, 322, 358, 358, 393, 393, 417, 417, 513, 513, 524, 524, 558, 558, 569, 569, 635, 635, 648, 648, 676, 676, 682, 682, 844, 844, 905, 905, 917, 917, 961, 961, 1163, 1163, 1176, 1176, 1319, 1319, 1335, 1335], "q = (1/2, 1/2, 1/2)": [53, 53, 65, 65, 70, 70, 75, 75, 90, 90, 107, 107, 122, 122, 129, 129, 138, 138, 167, 167, 174, 174, 193, 193, 224, 224, 235, 235, 245, 245, 263, 263, 325, 325, 354, 354, 393, 393, 416, 416, 513, 513, 524, 524, 559, 559, 569, 569, 636, 636, 649, 649, 676, 676, 681, 681, 844, 844, 907, 907, 916, 916, 962, 962, 1162, 1162, 1176, 1176, 1323, 1323, 1332, 1332]}, "dispersion_cm-1": {"(ζ, 0, 0)": {"ζ = 0": [0, 0, 0, 42, 42, 45, 64, 72, 83, 86, 100, 108, 111, 128, 132, 134, 140, 150, 161, 173, 177, 180, 182, 187, 197, 197, 234, 237, 239, 239, 278, 302, 326, 329, 378, 379, 394, 397, 403, 405, 510, 512, 523, 524, 560, 563, 571, 577, 627, 634, 645, 652, 659, 664, 687, 690, 840, 886, 896, 901, 907, 907, 914, 957, 1162, 1171, 1180, 1196, 1312, 1316, 1332, 1364], "ζ = 1/4*": [36, 39, 41, 49, 64, 71, 75, 79, 83, 87, 96, 103, 107, 118, 131, 134, 139, 150, 163, 170, 176, 178, 185, 193, 208, 212, 229, 232, 244, 250, 265, 274, 343, 343, 352, 353, 398, 400, 406, 407, 516, 518, 519, 522, 557, 560, 570, 577, 632, 635, 644, 651, 672, 672, 682, 683, 852, 860, 892, 909, 916, 921, 936, 958, 1163, 1167, 1179, 1184, 1316, 1319, 1330, 1350], "ζ = 1/2": [45, 47, 53, 54, 77, 79, 79, 84, 92, 100, 108, 113, 124, 126, 126, 132, 137, 138, 157, 163, 172, 175, 179, 186, 221, 226, 240, 242, 243, 246, 262, 264, 321, 323, 356, 359, 392, 394, 414, 418, 511, 514, 523, 527, 557, 558, 568, 572, 631, 640, 647, 650, 676, 676, 680, 684, 840, 847, 908, 910, 914, 914, 958, 967, 1165, 1167, 1168, 1177, 1322, 1326, 1329, 1330]}, "(0, ζ, 0)": {"ζ = 0": [0, 0, 0, 39, 42, 46, 63, 76, 82, 87, 100, 108, 111, 128, 133, 140, 150, 159, 161, 173, 176, 181, 182, 187, 193, 198, 234, 237, 237, 239, 281, 286, 326, 329, 379, 380, 394, 397, 403, 405, 510, 512, 522, 525, 560, 563, 570, 573, 627, 634, 645, 652, 659, 666, 682, 689, 835, 840, 896, 899, 901, 907, 914, 921, 1149, 1180, 1193, 1196, 1312, 1328, 1339, 1364], "ζ = 1/4*": [20, 21, 22, 41, 43, 44, 61, 68, 80, 81, 108, 109, 112, 125, 138, 140, 145, 158, 163, 172, 174, 179, 184, 187, 194, 197, 233, 234, 241, 241, 282, 285, 327, 329, 380, 380, 394, 396, 404, 405, 510, 511, 523, 525, 560, 562, 571, 573, 628, 633, 646, 650, 660, 665, 683, 687, 835, 840, 897, 900, 902, 907, 914, 919, 1153, 1175, 1194, 1196, 1315, 1326, 1341, 1359], "ζ = 1/2": [33, 33, 36, 36, 41, 41, 60, 60, 78, 78, 111, 111, 119, 119, 140, 140, 151, 151, 166, 166, 176, 176, 186, 186, 195, 195, 233, 233, 242, 242, 283, 283, 328, 328, 380, 380, 395, 395, 404, 404, 510, 510, 525, 525, 561, 561, 572, 572, 630, 630, 648, 648, 663, 663, 686, 686, 838, 838, 899, 899, 905, 905, 916, 916, 1164, 1164, 1195, 1195, 1321, 1321, 1349, 1349]}, "(0, 0, ζ)": {"ζ = 0": [0, 0, 0, 42, 42, 45, 63, 64, 82, 86, 100, 108, 111, 128, 132, 133, 140, 150, 162, 173, 173, 180, 182, 187, 194, 197, 234, 237, 239, 260, 278, 286, 326, 329, 378, 380, 394, 397, 403, 405, 510, 512, 523, 531, 560, 563, 570, 571, 627, 634, 645, 652, 662, 664, 686, 687, 838, 840, 896, 901, 907, 907, 914, 914, 1171, 1180, 1181, 1196, 1312, 1316, 1343, 1364], "ζ = 1/4*": [16, 19, 32, 40, 41, 49, 63, 63, 77, 87, 98, 98, 114, 126, 133, 134, 140, 145, 163, 171, 177, 180, 183, 189, 196, 204, 226, 232, 245, 255, 279, 285, 328, 330, 377, 378, 394, 396, 403, 405, 510, 512, 524, 530, 561, 563, 570, 571, 629, 633, 647, 652, 663, 663, 686, 687, 838, 840, 897, 900, 907, 908, 914, 914, 1171, 1176, 1186, 1195, 1313, 1316, 1346, 1360], "ζ = 1/2": [30, 30, 31, 31, 55, 55, 63, 63, 78, 78, 92, 92, 121, 121, 133, 133, 142, 142, 166, 166, 181, 181, 187, 187, 206, 206, 225, 225, 248, 248, 282, 282, 331, 331, 376, 376, 395, 395, 404, 404, 511, 511, 527, 527, 562, 562, 570, 570, 631, 631, 650, 650, 663, 663, 686, 686, 839, 839, 899, 899, 908, 908, 914, 914, 1173, 1173, 1192, 1192, 1314, 1314, 1353, 1353]}}, "density_of_states": {"bin_width_cm-1": 100, "percent_of_modes": [14, 20, 11, 8, 3, 11, 11, 0, 4, 7, 0, 6, 0, 6]}, "mean_frequency_cm-1": 478, "mean_frequency_by_element_cm-1": {"Na": 141, "Au": 145, "S": 664, "O": 515}, "debye_temperature_of_the_mean_frequency_K": 917, "widest_gap_cm-1": 168, "branch_groups": [{"branches": 32, "range_cm-1": [0, 302], "kinetic_energy_percent": {"O": 54, "Na": 18, "Au": 17, "S": 11}}, {"branches": 4, "range_cm-1": [321, 380], "kinetic_energy_percent": {"O": 75, "S": 14}}, {"branches": 4, "range_cm-1": [392, 418], "kinetic_energy_percent": {"O": 95}}, {"branches": 4, "range_cm-1": [510, 535], "kinetic_energy_percent": {"O": 87, "S": 12}}, {"branches": 4, "range_cm-1": [555, 579], "kinetic_energy_percent": {"O": 72, "S": 27}}, {"branches": 4, "range_cm-1": [627, 652], "kinetic_energy_percent": {"O": 81, "S": 19}}, {"branches": 4, "range_cm-1": [659, 691], "kinetic_energy_percent": {"O": 82, "S": 15}}, {"branches": 8, "range_cm-1": [835, 981], "kinetic_energy_percent": {"O": 76, "S": 24}}, {"branches": 4, "range_cm-1": [1149, 1196], "kinetic_energy_percent": {"O": 70, "S": 30}}, {"branches": 4, "range_cm-1": [1312, 1364], "kinetic_energy_percent": {"O": 56, "S": 44}}], "zero_point_energy_meV_per_atom": 88.9, "vibrational_free_energy_meV_per_atom": {"50 K": 88, "100 K": 86, "200 K": 75, "298 K": 57, "600 K": -29, "1000 K": -194}, "vibrational_entropy_J_per_K_mol_atoms": {"50 K": 2.7, "100 K": 7.0, "200 K": 14.3, "298 K": 20.2, "600 K": 33.7, "1000 K": 45.2}, "isochoric_heat_capacity_J_per_K_mol_atoms": {"50 K": 4.2, "100 K": 8.2, "200 K": 13.2, "298 K": 16.5, "600 K": 21.5, "1000 K": 23.5}, "isochoric_specific_heat_at_298_K_J_per_g_K": 0.481, "mean_on_site_force_constant_N_per_m": {"Na": 35, "Au": 466, "S": 1190, "O": 372}, "rms_displacement_along_one_axis_at_298_K_Å": {"Na": 0.212, "Au": 0.118, "S": 0.123, "O": 0.149}, "rms_displacement_along_one_axis_at_0_K_Å": {"Na": 0.085, "Au": 0.035, "S": 0.046, "O": 0.066}, "rms_displacement_by_axis_at_298_K_Å": {"Na": {"a": 0.257, "b": 0.21, "c": 0.146}, "Au": {"a": 0.089, "b": 0.135, "c": 0.115}, "S": {"a": 0.104, "b": 0.131, "c": 0.127}, "O": {"a": 0.135, "b": 0.153, "c": 0.153}}}, "structure": {"cell": {"a": 4.715, "b": 8.373, "c": 9.165, "beta": 114.73}, "sites": [["Na", "2a", 0, 0, 0], ["Au", "2c", 0, 0, 0.5], ["S", "4e", 0.3968, 0.2093, 0.3868], ["O", "4e", 0.2337, 0.1097, 0.2497], ["O", "4e", 0.2467, 0.7047, 0.0602], ["O", "4e", 0.3185, 0.1233, 0.8709], ["O", "4e", 0.365, 0.1404, 0.5352]], "relaxed_in": "r²SCAN", "starting_structure": "a measured one from the Crystallography Open Database"}, "ground_state": {"method": "r²SCAN", "program": "dft", "energy_above_hull_meV_per_atom": 0, "magnetic_order": "none"}, "notes_on_the_results": {"notes": ["The optical frequencies at Γ are without the shift of the longitudinal modes, which takes none above the highest.", "The zone's boundary is listed only where a wave doubles the cell. The softest mode there has 50% of its kinetic energy on Au, 30% on O and 15% on S, and moves the atoms mostly along a."]}, "run_times": {"this_property": ["r²SCAN single point, 173 runs: from 12 s (24 atoms, 96 k-points) to 51 s (48 atoms, 48 k-points) on 16 vCPUs, summing to 94 min.", "r²SCAN DFPT permittivity and Born charges with their ground state (24 atoms, 54 k-points, further k-points of its own for the field's response): 18 s on 16 vCPUs (AMD EPYC).", "phonopy, phonon spectrum and thermal properties from given force constants (24 atoms): 6 s on 4 vCPUs (AMD EPYC).", "phonopy, phonon density of states from given force constants (24 atoms): 3 s on 4 vCPUs (AMD EPYC).", "phonopy, phonon dispersion from given force constants (24 atoms): 2 s on 4 vCPUs (AMD EPYC).", "Together these used 25 vCPU-hours."]}}